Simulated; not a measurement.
{"formula": "SbCl3F2", "space_group": "I-4", "property": "Mössbauer parameters", "of": {"nucleus": "121Sb"}, "method": {"name": "r²SCAN+rVV10", "program": "dft", "known_error": "In our tests its isomer shifts missed 16 measured ones by 0.5 mm/s on average, and its quadrupole couplings missed 83 measured ones of various elements, three of them Sb's, by 10% in the median."}, "notes": ["The parameters are for atoms at rest. Velocities are for the γ ray of 37.13 keV. The coupling is eQVzz, for the ground level's tabulated quadrupole moment Q of −543 mb (Stone, IAEA, INDC(NDS)-0833, 2021).", "The isomer shift is against InSb, from the density at the nucleus by a straight line that is fitted to the measured shifts of 16 sites. In our tests that line put InSb itself at +0.47 mm/s, and not at zero. How well it ranks similar crystals hasn't been tested.", "Spin–orbit coupling is left out, which can move the gradients at and beside Sb. In our tests it moved some heavy elements' by next to nothing, and Bi's in Bi₂Se₃ by over half.", "Where the asymmetry is near 1, the signs and Vzz's axis say little.", "The remaining notes are on the crystal's structure and ground state.", "In a crystal of molecules, the gap in r²SCAN+rVV10 was typically 35 to 45% narrower than by G₀W₀ in our tests."], "structure": {"cell": {"a": 12.787, "c": 7}, "sites": [["Sb", "8g", 0.0459, 0.2234, 0.0198], ["Cl", "8g", 0.04, 0.1838, 0.3403], ["Cl", "8g", 0.0649, 0.635, 0.0166], ["Cl", "8g", 0.1941, 0.7049, 0.4908], ["F", "8g", 0.0394, 0.2056, 0.7536], ["F", "8g", 0.0798, 0.8786, 0.0037]], "relaxed_in": "r²SCAN+rVV10", "starting_structure": "a measured one from the Crystallography Open Database"}, "values": {"sites": {"Sb": {"isomer_shift_mm_per_s": 6.02, "quadrupole_coupling_mm_per_s": 5.82, "Vzz_1e21_V_per_m2": -13.3, "asymmetry": 0.89, "Vzz_axis": "at 14° to its shortest bond (to F)"}}}, "ground_state": {"method": "r²SCAN+rVV10", "program": "dft", "energy_above_hull_meV_per_atom": 0, "magnetic_order": "none"}, "notes_on_the_results": {"notes": ["By Löwdin's projections, Sb's valence shell holds 1.13 s and 1.85 p electrons, of which the p orbital along the axis of Vzz holds 0.61 electrons, and the two across it 0.62 each on average. These counts move charge from anions to cations, so they compare only between sites with like neighbours, and to about 0.03 electron. In our tests an imbalance of under 0.2 electron followed the gradient poorly. In a few test crystals an s electron was worth about −19 mm/s of shift, and a p electron +1.", "The remaining notes are on the crystal's structure and ground state.", "Its volume ends 8% smaller and its cell's c ends 8% shorter than in the measured structure from which it began. The calculation leaves out thermal and zero-point expansion."]}, "run_times": {"this_property": ["r²SCAN+rVV10 single point with electric field gradients (24 atoms, 81 k-points): 24 s on 16 vCPUs (AMD EPYC).", "r²SCAN+rVV10 single point (24 atoms, 81 k-points): 25 s on 16 vCPUs (AMD EPYC).", "Together these used 13 vCPU-minutes."]}}